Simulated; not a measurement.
{"title": "HBr splitting its H–Br bond, from starts over GaBr and O, on bare β-Ga₂O₃(010) (after 1 HBr)", "sort": "a cation's further halogenation", "process": "chemical etching, by neutral molecules or atoms in a vacuum, with no ions, light or solvent", "equation": "*GaBr + *O + HBr(g) → *GaBr–Br + *O–H", "notation": "A star marks an atom that is bound to the rest of the solid, a dot a dangling bond, and (g) one molecule or atom in the gas. A cation is written with every halogen that touches it, shared ones included, and without its other anions, so that isn't its valence.", "surface": "bare β-Ga₂O₃(010). The surface had already been through *Ga + *O + HBr(g) → *Ga–Br + *O–H. Each earlier step gave the lowest such product that a search found, whatever its barrier.", "molecules": ["HBr, hydrogen bromide"], "series": [{"series": "A molecule parts over two of the surface's atoms (the etchant: HBr; the proton's relay: none; the earlier steps: 1 × HBr on one cation; the atoms to which its halves are drawn: a cation and O)", "what_changes": "the surface and its site", "here": "bare β-Ga₂O₃(010); Ga and O"}, {"series": "A molecule parts over two of the surface's atoms (the etchant: HBr; the proton's relay: none; the surface: bare β-Ga₂O₃(010); the atoms to which its halves are drawn: Ga and O; the earlier steps' gas: HBr)", "what_changes": "the number of earlier steps on that atom", "here": "1"}, {"series": "A molecule parts over two of the surface's atoms (the etchant: HX; the proton's relay: none; the surface: bare β-Ga₂O₃(010); the earlier steps: 1 × HX on one Ga; the atoms to which its halves are drawn: Ga and O)", "what_changes": "the halogen X", "here": "Br"}], "method": {"slab": "The slab was cut from the bulk crystal, with 6 planes, of which the lowest 2 are held. Its back is bare and relaxed. For this record DFT relaxed all but the 40 held atoms of the slab's 122 (Ga₄₈HO₇₂Br), in a periodic cell of 11.59 by 12.21 Å at 104° (1.37 nm²) that is 25 Å high. The cell's sides and the held atoms' places were set beforehand, with our DFT code, another plane-wave PAW code.", "dft": "Plane-wave PAW DFT in VASP 6.6.1, with a cutoff of 500 eV, the Γ point alone, Gaussian smearing of 0.01 eV and a dipole correction. Each gas is one molecule in a box, at the same cutoff. The PAW datasets are VASP's Br_GW, Ga_d, H_GW and O_GW_new, whose projectors are applied in real space on slabs. Structures were converged on r²SCAN+rVV10's own forces, to 0.03 eV/Å unless a doubt says otherwise, by our optimiser, in which a learned potential only chooses the next point. Each energy is then a single point from a fresh start, with its total moment held at a whole number. Where a closed shell on a slab had orbitals that polarise easily, or a narrow gap, a start with opposed moments was tried too, and a triplet if that won, if the gap was narrow or, in r²SCAN+rVV10, if one atom had filled and empty levels close together. A molecule with a small gap was tried at other total moments. Other methods began from r²SCAN+rVV10's moments, and on a slab kept an open shell's total. The lowest state is given, and that search can miss a lower one. The values in HSE06-D3(BJ), rev-vdW-DF2 and RPBE are such single points on r²SCAN+rVV10's structures, and not those methods' own minima or saddles. RPBE has no dispersion term, so can put a state that dispersion binds, as it does a large adsorbed molecule, far too high. Short launches in RPBE start each run, seed its spins, and print the charges of r²SCAN+rVV10's orbitals, which they then hold still. Their energies and forces, of which VASP can warn, aren't used. HSE06's exact exchange is on VASP's coarser grid (PRECFOCK = Fast), which by an estimate puts about 1% of such cases off by 0.02 to 0.05 eV, or over 10% of a small value.", "search": "Paths were searched with the potential PET-MAD (PET-MAD-S 1.6, learned from r²SCAN without spin), with D3(BJ) added. From 7 choices of reacting atoms it relaxed 80 poses with the bonds half made, tried to climb from 16 of them to saddles, and drove the bonds from 26 other starts, and found 3 paths, repeats included. The choices were of these sorts: over two bonded atoms; over two atoms that aren't bonded. 3 of the lowest paths were then tried in DFT. The record gives one that runs downhill from the gas if there is one, and otherwise the lowest, preferring those without side reactions. A lower path, or another reaction altogether, may exist. Any barrier between the gas and the path's start wasn't searched for in DFT. Beside those counts, a second search from 36 new starts, with another learned potential, offered DFT two further paths."}, "known_errors": ["This sort of step hasn't been checked against measurements. Where 17 saddles from the same search were set against experiments, mostly for small molecules on silicon and metals, r²SCAN+rVV10's energy from the gas was off by 0.38 eV on average (70% of their mean size), and too low in 16. These checks, and any counts of repeated searches, are from calculations in our DFT code, another code. The quickest 26 of 28 steps that were searched afresh in both codes had the same sort of outcome, though in one a search found only a part of the path. Their r²SCAN+rVV10 barriers and other energies differed by a mean 0.018 eV (under 2%), and by at most 0.05 eV but for two reaction energies (0.13 and 0.28 eV), whose searches probably found different products. The other 2 weren't compared.", "In a random 44 steps with a whole barrier, a harder search from another seed moved that by a mean 0.04 eV (3%), and lowered no highest saddle by over 0.05 eV, but in two it found only a barrier 0.3 or 0.5 eV (5 or 48%) higher. Of eight with a partial or stray path, it lowered one by 1.05 eV (75% of those barriers' mean). Of 11 with no barrier, it gave a saddle in one. ", "Energies are electronic ones, extrapolated to no smearing, with no zero-point, thermal or entropy terms and no spin–orbit coupling. They hold for this slab and coverage, and the slab's size wasn't varied for this case.", "A surface that earlier steps prepared may not be in its lowest form. "], "doubts": ["Some of these results are doubtful; see the notes after them."], "reacting_bonds": {"mechanism_searched": "The molecule's Br goes to Ga. Its H is drawn towards O, but may end elsewhere.", "site_and_mechanism": "over two atoms that aren't bonded", "bonds_to_form": ["Ga105–Br123"], "bonds_to_break": ["Br123–H124"], "pairs_that_the_search_drew_together": ["O117–H124"]}, "outcome": "No saddle was found, and the barrier is unknown. At the path's start the gas has already split, but with Br123 on Ga107. The atoms were dragged into the named bonding, with that on Ga105, and fell out of it when they were let go.", "values": [{"quantity": "barrier", "definition": "No saddle was found, in r²SCAN+rVV10. The other methods didn't test that.", "eV": null}, {"quantity": "reaction energy to the lowest product found", "definition": "The same equation's energy, to the lowest product of a separate search over sites and conformers, which a learned potential proposed and DFT relaxed. No path to that product was calculated. This case's series take this value. Its route or site: over two bonded atoms. In it O91 is bonded to H124, Ga84 and Ga65; Ga105 is bonded to O119, O117, Br123 and Br121; Br123 is bonded to Ga105; H124 is bonded to O91. The lowest product also has Ga105–O117 and Ga107–Br121 formed, and O95–Ga105 parted, which its energy includes. In the lowest product H124 lies 1.9 Å under Ga105, where it may not get directly from the gas.", "eV": {"r²SCAN+rVV10": -2.01, "HSE06-D3(BJ)": -2.13, "rev-vdW-DF2": -1.85, "RPBE": -1.61}, "agreement": "The slab's 3 methods with dispersion agree on the sign, and span 0.28 eV, or 14% of r²SCAN+rVV10's value. RPBE, without dispersion, has the same sign as r²SCAN+rVV10."}], "states": {"about": "All of these are r²SCAN+rVV10's, unless a key names another method. An atom's number is its place in the cell, and a bonded neighbour is any atom within about 1.3 times the sum of the covalent radii, which at a saddle can be a mere contact. Energies count from the surface before the step, with any arriving gas far away. Stiff vibrations are the harmonic ones above 1300 cm⁻¹, of the atoms around the reacting bonds alone. A slab's gap and edges are those of the whole thin slab at its k-points, surface states and underside included, so they aren't the material's own. Where a molecule has no bound empty level, its LUMO is a state of its box. The dipole is the whole cell's, and is positive where its positive end is on top. Bader's charges are from VASP's smooth valence density, in basins that critic2 found, and in tests lay up to 0.23 e from those of our DFT code (about 6% of Si's, and 10% of H's). ", "in_order": [{"state": "the surface before the step", "is": "a minimum", "bonded_neighbours_Å": {"Ga105": "O119 1.78, O91 1.90, O95 1.97, Br121 2.29", "O117": "Ga107 1.79, Ga83 1.81"}, "bader_charges_e": {"Ga105": 1.74, "O117": -1.19}, "gap_eV": {"r²SCAN+rVV10": 1.86, "HSE06-D3(BJ)": 3.03}, "band_edges_from_the_vacuum_eV": {"r²SCAN+rVV10": {"highest_filled": -6.56, "lowest_empty": -4.7}, "HSE06-D3(BJ)": {"highest_filled": -7.36, "lowest_empty": -4.32}}, "dipole_e_Å": -0.15}, {"state": "the arriving gas", "is": "a molecule of HBr", "lengths_Å": {"Br123–H124": 1.42}, "stiff_vibrations_per_cm": [2650], "bonded_neighbours_Å": {"Br123": "H124 1.42", "H124": "Br123 1.42"}, "bader_charges_e": {"Br123": -0.13, "H124": 0.13}, "homo_lumo_gap_eV": {"r²SCAN+rVV10": 6.77, "HSE06-D3(BJ)": 7.31}}, {"state": "the path's start", "is": "a minimum", "energy_eV": -2.28, "lengths_Å": {"Ga105–Br123": 6.02, "Br123–H124": 2.84, "O117–H124": 1.0}, "stiff_vibrations_per_cm": [3093], "bonded_neighbours_Å": {"Ga105": "O119 1.78, O91 1.89, O95 1.99, Br121 2.28", "O117": "H124 1.00, Ga83 1.85, Ga107 2.02", "Br123": "Ga107 2.34", "H124": "O117 1.00"}, "bader_charges_e": {"Ga105": 1.74, "O117": -1.3, "Br123": -0.54, "H124": 0.68, "sum over the atoms from the gas": 0.15}, "gap_eV": {"r²SCAN+rVV10": 1.9, "HSE06-D3(BJ)": 3.09}, "dipole_e_Å": -0.32, "other_bonds_since_the_reactants": "Ga102–O112 and Ga107–Br123 formed, and Ga86–O116 parted"}, {"state": "the path's end", "is": "no minimum, but the point to which the atoms were dragged", "energy_eV": -0.31, "lengths_Å": {"Ga105–Br123": 2.92, "Br123–H124": 3.76, "O117–H124": 1.17}, "other_bonds_since_the_reactants": "Ga81–Br123, Ga82–O118, Ga84–O119, Ga102–O112, Ga107–Br123 and O120–H124 formed, and Ga68–O94 and Ga86–O116 parted"}]}, "structures": {"about": "Positions in Å of the reacting groups and the atoms that hold them, with the vacuum along +z. The minima and saddles are r²SCAN+rVV10's. The slab is periodic in its plane, so two bonded atoms may be printed a cell apart.", "the path's start": "Ga83 0.04 4.91 12.27; O91 4.24 4.01 12.24; O95 1.64 3.90 12.29; Ga105 3.01 4.42 13.62; Ga107 -0.22 7.96 13.63; O117 -0.02 5.95 13.80; O119 2.91 6.19 13.83; Br121 3.08 3.34 15.63; Br123 -1.23 8.13 15.73; H124 -0.95 5.78 14.15"}, "notes_on_the_results": {"doubts": ["The path's start is a minimum at -2.28 eV in r²SCAN+rVV10, in which Br123–H124 parted already. No saddle was located for that, and the path covers only the way on from there.", "By the path's start, Ga86–O116 parted too. The equation doesn't show that, and the energies include it.", "By the path's end, Ga102–O112 formed, and Ga68–O94 parted too. The equation doesn't show that, and the energies include it.", "Another proposed path, which might be lower, came to nothing in DFT. A fragment took another site first.", "One of the potential's lowest adsorbed complexes reacted as DFT relaxed it, by this step or another, so there may be a way with no barrier."]}, "run_times": ["search for the lowest product with the learned potential PET-MAD and D3(BJ), 2 runs (122 to 124 atoms): 274 to 413 s each on 16 vCPUs (AMD EPYC, Intel Xeon).", "r²SCAN+rVV10 relaxation in VASP, with the learned potential PET-MAD choosing the steps, 7 runs (120 to 124 atoms): 762 to 3,843 s each on 32 vCPUs (AMD EPYC, Intel Xeon).", "r²SCAN+rVV10 single point in VASP, after a rough start in RPBE, 9 runs (120 to 124 atoms): 545 to 1,857 s each on 32 vCPUs (AMD EPYC, Intel Xeon).", "r²SCAN+rVV10 relaxation of a molecule in VASP, with the learned potential PET-MAD choosing the steps (2 atoms): 61 s on 8 vCPUs (AMD EPYC).", "r²SCAN+rVV10 single point of a molecule in VASP, after a rough start in RPBE (2 atoms): 95 s on 8 vCPUs (AMD EPYC).", "relaxations with the learned potential PET-MAD and D3(BJ) (122 atoms): 190 s on 8 vCPUs (Intel Xeon).", "search for the step's paths with the learned potential PET-MAD and D3(BJ) (124 atoms): 3,777 s on 16 vCPUs (Intel Xeon).", "starts for a second search with the learned potential PET-MAD and D3(BJ) (124 atoms): 280 s on 8 vCPUs (Intel Xeon).", "searches for saddles and their ends with a learned potential, and not DFT (124 atoms): 154 s on one shared H100.", "single points on a second search's paths with the learned potential PET-MAD and D3(BJ) (124 atoms): 143 s on 4 vCPUs (AMD EPYC).", "r²SCAN+rVV10 search for saddles and their ends in VASP, with the learned potential PET-MAD choosing the steps (124 atoms): 68,206 s on 32 vCPUs (AMD EPYC).", "rev-vdW-DF2 single point in VASP, after a rough start in RPBE, 3 runs (122 to 124 atoms): 440 to 827 s each on 16 vCPUs (AMD EPYC).", "RPBE single point in VASP, after a rough start in RPBE, 3 runs (122 to 124 atoms): 357 to 703 s each on 16 vCPUs (AMD EPYC).", "HSE06-D3(BJ) single point in VASP, after a rough start in RPBE, 3 runs (122 to 124 atoms): 1,241 to 2,547 s each on 32 vCPUs (AMD EPYC).", "rev-vdW-DF2 single point of a molecule in VASP, after a rough start in RPBE (2 atoms): 32 s on 8 vCPUs (AMD EPYC).", "RPBE single point of a molecule in VASP, after a rough start in RPBE (2 atoms): 15 s on 8 vCPUs (AMD EPYC).", "HSE06-D3(BJ) single point of a molecule in VASP, after a rough start in RPBE (2 atoms): 23 s on 8 vCPUs (AMD EPYC).", "r²SCAN+rVV10 force constants by finite differences in VASP (2 atoms): 238 s on 8 vCPUs (AMD EPYC).", "r²SCAN+rVV10 force constants by finite differences in VASP, 2 runs (122 to 124 atoms): 9,671 to 11,968 s each on 32 vCPUs (Intel Xeon)."]}